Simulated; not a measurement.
{"formula": "BaAl4O7", "space_group": "C2/c", "property": "spin–orbit splittings at the band edges", "method": {"name": "r²SCAN with spin–orbit coupling", "program": "dft", "known_error": "In our tests on 11 semiconductors with no atom heavier than tellurium, r²SCAN's split-off energies were typically 5% under the measured ones (in Carrier and Wei, arXiv:cond-mat/0403409), while its gaps are usually too narrow, and its spin splittings have had only one test against measurement (Sakano et al., arXiv:1205.3005)."}, "notes": ["The bands, and so the gap, were made self-consistent with spin–orbit coupling, with no atom moved.", "The crystal has an inversion, which with time reversal keeps every level twofold, so no band's spins are split.", "Coordinates of k are in the reciprocal axes of the conventional cell.", "The remaining notes are on the crystal's structure and ground state.", "The gap in r²SCAN is typically 20 to 30% too narrow, by our tests."], "values": {"r²SCAN_gap_without_the_coupling_eV": 4.35, "r²SCAN_gap_with_the_coupling_eV": 4.35, "valence_top_at": "zone-boundary point k = (1, 0, 0)", "conduction_bottom_at": "Γ", "valence_spin_splitting_meV": 0, "valence_spin_splitting_coefficient_α_eV_Å": 0, "conduction_spin_splitting_meV": 0, "conduction_spin_splitting_coefficient_α_eV_Å": 0}, "structure": {"cell": {"a": 13.2, "b": 9.247, "c": 5.613, "beta": 104.46}, "sites": [["Ba", "4e", 0, 0.1977, 0.25], ["Al", "8f", 0.1239, 0.4351, 0.7849], ["Al", "8f", 0.1736, 0.085, 0.7943], ["O", "4e", 0, 0.4934, 0.25], ["O", "8f", 0.1246, 0.0287, 0.0413], ["O", "8f", 0.1336, 0.2582, 0.6977], ["O", "8f", 0.1878, 0.4488, 0.1092]], "relaxed_in": "r²SCAN", "starting_structure": "a guess, made by putting other elements into another crystal's structure, and relaxing or resizing it with learned potentials"}, "ground_state": {"method": "r²SCAN", "program": "dft", "energy_above_hull_meV_per_atom": 16, "magnetic_order": "none"}, "notes_on_the_results": {"notes": ["Without the coupling, neither edge is a threefold level that lies clear of the other bands, so no split-off energy is given."]}, "run_times": {"this_property": ["r²SCAN+SOC single point with band energies (24 atoms, 32 k-points, with a search for the band edges): 3.7 min on 16 vCPUs (AMD EPYC)."]}}